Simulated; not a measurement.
{"formula": "Ba2Sb2Te", "space_group": "I4/mmm", "property": "optical response and colour of a metal", "method": {"name": "r²SCAN+rVV10", "program": "dft", "known_error": "In our tests on 21 metals, its reflectance near 633 nm missed the measured one by 4 percentage points in the median, but by 19 to 28 in copper, TiN and AuAl₂, and in an earlier test by 38 in VN."}, "notes": ["The spectrum is that of independent particles, without local fields or spin–orbit coupling. The free electrons' damping isn't calculated, but taken as 0.1 eV. The transitions between bands are smeared by 0.1 eV, and their lifetimes, which would smooth peaks and dips, are left out.", "The lowest plasmon is taken as the first energy at which ε₁ rises through zero with an ε₂ under 2, or under 5 if that zero is sharp. The strongest peak of energy loss can lie far higher. Over 8 eV ε₁ often grazes zero, so the plasmon can be many eV wide, and another zero could have counted. Its energy hasn't been tested against measurement."], "values": {"unscreened_plasma_energy_of_free_electrons_eV": 4.75, "least_unscreened_plasma_energy_over_polarisations_eV": 0.25, "polarisation_of_plasmon_and_onset": "across c", "lowest_plasmon_eV": 10.78, "interband_onset_eV": null, "reflectance_percent": {"450 nm": 24, "550 nm": 28, "633 nm": 52, "650 nm": 56}, "permittivity_at_633_nm": {"ε1": 0.95, "ε2": 2.4}, "dip_in_reflectance": {"wavelength_nm": 490, "reflectance_percent": 21}, "interband_ε2": {"0.5 eV": 2.0, "0.75 eV": 15, "1 eV": 5.1, "1.25 eV": 2.5, "1.5 eV": 2.1, "2 eV": 2.2, "3 eV": 5.7, "5 eV": 9.5}, "colour_CIELAB": {"L*": 63, "a*": 19, "b*": 12, "C*": 23}, "sunlight_absorbed_by_an_opaque_piece_percent": 47, "daylight_through_a_10_nm_film_percent": 65, "width_of_hyperbolic_range_eV": 1.74, "absorption_of_a_small_sphere_in_water_um2_per_um3": {"400 to 700 nm": 28, "700 to 1350 nm": 4.1}, "mean_interband_ε2_from_800_to_2500_nm": 6.0}, "structure": {"cell": {"a": 4.397, "c": 18.845}, "sites": [["Ba", "4e", 0, 0, 0.3986], ["Sb", "4d", 0, 0.5, 0.25], ["Te", "2a", 0, 0, 0]], "relaxed_in": "r²SCAN+rVV10", "starting_structure": "a calculated one from the Alexandria database"}, "ground_state": {"method": "r²SCAN+rVV10", "program": "dft", "energy_above_hull_meV_per_atom": 64, "magnetic_order": "none"}, "notes_on_the_results": {"notes": ["A reflectance is a flat surface's at normal incidence, and the colour is that of its mirror reflection in daylight. They and ε are means over polarisations. The film is free-standing, and the sunlight is AM1.5G. The sphere is far smaller than the wavelength, and a value for a range is a mean over photon energy. The dip is the lowest clear local minimum from 390 to 750 nm, and its place is only rough.", "The crystal is so anisotropic that the film is calculated from the whole tensor of ε, and not from its mean. The film's value is the daylight that passes through flat grains which are much wider than the wavelength, averaged over all their orientations, for unpolarised light that falls face on. A single crystal 10 nm thick would pass 60 to 74%, depending on its orientation. A film whose grains are far smaller than its thickness would pass 65%, by Bruggeman's effective medium. We haven't tested either model of the grains against a measured film, and grains of a size between them can give a value outside both.", "The free electrons' plasma energy is 4.75 eV (5.8 across c and 0.2 along c). The plasmon is given for light polarised across c, where the crystal conducts best. That polarisation's ε₁ first rises through zero at 2.32 eV, but with an ε₂ of 2.8 that is too damped to count as a plasmon. With such a loss a zero counts only if its width is under a fifth of its energy, and this one's width is 0.72 eV. The lowest zero that is sharp, or has little loss, is the plasmon at 10.78 eV.", "Up to 8 eV, the mean ε₂ of the transitions between bands has local peaks of 15 at 0.8 eV and 10 at 5.2 eV. For light polarised across c, the ε₂ of the transitions between bands is already over 1 at 0.3 eV, the lowest energy that is looked at, so no onset is given. A clear window, in which it stays under 1 just above the plasmon, is looked for only where the plasmon lies under 5 eV.", "At 633 nm, by axis, ε is −3.5 + 2.2i across c and 9.8 + 2.9i along c. Depending on the polarisation, it reflects 64% across c and 28% along c, a contrast of 36 points.", "Between 0.5 and 5 eV, a small sphere of it in water absorbs with its most prominent peak at 1.95 eV, where its cross-section for each volume is 65 μm² per μm³ and ε is −3.6 + 2.2i for the polarisation that absorbs most. The sphere's plasmon needs ε₁ near −3.5 and a small ε₂.", "From 0.3 eV, the lowest energy that is looked at, to 2.04 eV the crystal is hyperbolic: ε₁ is negative for one polarisation and positive for another, and in both larger in size than ε₂. The loss matters least at 0.48 eV, where ε is −140 + 31i across c and 8.5 + 0.17i along c. Its upper end is set by the negative ε₁, and just beyond it ε is −2.4 + 2.4i across c."]}, "run_times": {"this_property": ["r²SCAN+rVV10 single point with independent-particle optics (5 atoms, 243 k-points, 92 bands, k·p interpolation between the k-points): 60 s on 4 vCPUs (AMD EPYC)."]}}